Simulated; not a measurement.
{"formula": "Cs4HTeBr", "space_group": "I4mm", "property": "orbital make-up of the electronic states", "method": {"name": "r²SCAN+rVV10, with Löwdin's projections of the states", "program": "our DFT code", "known_error": "In our tests on 61 crystals, our DFT code and VASP agreed within 0.05 eV on a centre and 1 point on a share nine times in ten, but another choice of orbitals often changes a share by 10 to 60% of itself, and typically moves a centre by 0.1 eV, or by 0.3 for an early metal's d and 0.7 for a metal's p."}, "notes": ["Our DFT code projects the states on free atoms' orbitals, made orthogonal by Löwdin's method, and our own script averages over energy, so counts and shares are approximate.", "A shell's centre is the mean energy of the middle 80% of its filled states, over all its element's atoms, and its marks are the means around their 10% and 90% points. Its count includes its share of the bonds, so a formally empty shell has one too.", "Energies are from the valence-band top, and states are counted down to −12 eV, or −17 for Cs 5p, Te 5s, Te 5p and Br 4p. A shell may have gaps between its marks, so its centre is a mean and needn't be a level. Weight in a distant band can pull a mark far out, and the centre too.", "The shares of the highest filled and the lowest empty state are means over any states that are degenerate with them. Those within 0.3 eV can differ, since a flatter band nearby can outweigh that state.", "The empty d shell of Cs isn't projected on, so the other atoms' shares take in part of that weight.", "These states are calculated without spin–orbit coupling, which would split Br 4p, Cs 5p and Te 5p.", "The remaining notes are on the crystal's structure and ground state.", "The gap in r²SCAN+rVV10 is typically 20 to 30% too narrow, by our tests.", "With spin–orbit coupling a gap in r²SCAN+rVV10 is usually too narrow, so it needn't be nearer the real one than the gap without."], "caution": "Some of these results are doubtful; see the notes after them.", "structure": {"cell": {"a": 5.596, "c": 19.62}, "sites": [["Cs", "2a", 0, 0, 0], ["Cs", "2a", 0, 0, 0.3522], ["Cs", "4b", 0, 0.5, 0.1719], ["H", "2a", 0, 0, 0.2035], ["Te", "2a", 0, 0, 0.5404], ["Br", "2a", 0, 0, 0.8108]], "relaxed_in": "r²SCAN+rVV10", "starting_structure": "a calculated one from the Alexandria database"}, "values": {"filled_shells": {"Cs 5p": {"electrons_per_atom": 6.0, "centre_eV": -8.76, "lower_mark_eV": -9.2, "upper_mark_eV": -8.2}, "H 1s": {"electrons_per_atom": 1.7, "centre_eV": -0.92, "lower_mark_eV": -2.8, "upper_mark_eV": -0.3}, "Te 5s": {"electrons_per_atom": 1.8, "centre_eV": -8.77, "lower_mark_eV": -9.6, "upper_mark_eV": -8.1}, "Te 5p": {"electrons_per_atom": 5.4, "centre_eV": -0.28, "lower_mark_eV": -0.6, "upper_mark_eV": -0.1}, "Br 4p": {"electrons_per_atom": 5.8, "centre_eV": -2.94, "lower_mark_eV": -3.0, "upper_mark_eV": -2.9}}, "shares_within_0.3_eV_of_the_valence_band_top_percent": {"Te 5p": 86, "H 1s": 4, "the rest": 9}, "shares_within_0.3_eV_of_the_conduction_band_bottom_percent": {"Te 5s": 5, "H 1s": 3, "Te 5p": 3, "Br 4p": 1, "the rest": 88}, "shares_of_the_highest_filled_state_percent": {"Te 5p": 95, "the rest": 5}, "shares_of_the_lowest_empty_state_percent": {"Te 5s": 6, "H 1s": 4, "Te 5p": 1, "the rest": 89}}, "ground_state": {"method": "r²SCAN+rVV10", "program": "our DFT code", "energy_above_hull_meV_per_atom": 59, "magnetic_order": "none"}, "notes_on_the_results": {"notes": ["The highest energy at which Cs 5p holds most of the states is −7.98 eV, and the next band begins 4.85 eV above that.", "The rest of the states lies in shells that aren't named, such as most elements' outer s, or in no orbital, as between the atoms. At the conduction-band bottom it is so large that the named shells are a poor description. Most metals' empty p shells aren't projected on, so their neighbours' counts and shares take in part of that weight."]}, "run_times": {"this_property": ["Our DFT code, r²SCAN+rVV10 single point with density of states (7 atoms, 5×5×5 k-mesh, 11×11×11 k-mesh for the density of states): 13 s on 16 vCPUs (AMD EPYC)."]}}